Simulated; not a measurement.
{"formula": "Ba6AgAu3", "space_group": "P2_1/m", "property": "Bader charges", "method": {"name": "r²SCAN, with Bader's analysis of the density", "program": "our DFT code", "known_error": "In our tests on over 100 crystals, our DFT code's and VASP's mean charges of an element differed by 0.01 e in the median, and by about 0.3 e at most, in perchlorates, where our DFT code's match a calculation with all the electrons."}, "notes": ["Sites are numbered by element in the order of the structure's list, and are given only where an element's atoms differ by 0.05 e or more.", "A Bader charge is not an oxidation state: in a salt it's usually smaller, and in an alloy it also counts how the atoms share the space.", "Our own script averages the atoms' charges, and gives any maximum of the density on a bond between two like atoms of a non-metal or metalloid to those atoms.", "Electrons between the atoms, as in an electride, count as an atom's unless the density has a maximum there.", "The values leave out spin–orbit coupling."], "structure": {"cell": {"a": 13.596, "b": 4.773, "c": 13.834, "beta": 109.12}, "sites": [["Ba", "2e", 0.0359, 0.25, 0.3926], ["Ba", "2e", 0.1038, 0.25, 0.9393], ["Ba", "2e", 0.3843, 0.25, 0.5417], ["Ba", "2e", 0.5731, 0.25, 0.9041], ["Ba", "2e", 0.7077, 0.25, 0.2434], ["Ba", "2e", 0.7669, 0.25, 0.7303], ["Ag", "2e", 0.4475, 0.25, 0.3011], ["Au", "2e", 0.0639, 0.25, 0.1664], ["Au", "2e", 0.3415, 0.25, 0.9242], ["Au", "2e", 0.8033, 0.25, 0.4985]], "relaxed_in": "r²SCAN", "starting_structure": "a calculated one from the Alexandria database"}, "values": {"mean_charges_e": {"Ba": 1.07, "Ag": -1.44, "Au": -1.65}, "charges_of_unlike_sites_e": {"Ba1": 1.01, "Ba2": 1.11, "Ba3": 1.06, "Ba4": 1.1, "Ba5": 1.04, "Ba6": 1.09, "Au1": -1.61, "Au2": -1.63, "Au3": -1.72}, "mean_basin_volumes_Å3": {"Ba": 37.0, "Ag": 51.1, "Au": 50.3}}, "ground_state": {"method": "r²SCAN", "program": "our DFT code", "energy_above_hull_meV_per_atom": 24, "magnetic_order": "none"}, "run_times": {"this_property": ["Our DFT code, r²SCAN single point with Bader charges (20 atoms, 120 k-points): 39 s on 16 vCPUs (Intel Xeon)."]}}